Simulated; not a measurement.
{"formula": "FeAl6", "space_group": "Cmcm", "property": "dilute substitutional solute", "of": {"solute": "Cu"}, "method": {"name": "r²SCAN supercell, relaxed in a fixed cell and corrected for its strain", "program": "dft", "known_error": "In pure non-magnetic metals, plain r²SCAN missed 22 measured heats of solution by 0.13 eV on average and up to 0.5, 32 changes of volume by 0.6 Å³ and up to 3.8, with transition metals' the worst, and 18 bindings with a vacancy by 0.07 eV and up to 0.2, and all three heats at saturation were 0.3 to 0.7 eV too high; no compound was checked."}, "notes": ["One atom of Cu took the place of one of Al or Fe in a supercell of 56 atoms that repeats every 9.8 Å, and the atoms were relaxed in the fixed cell. Each of four unlike sites was calculated.", "An element's sites are numbered in the order in which the structure lists them.", "The remaining notes are on the crystal's structure and ground state.", "r²SCAN puts the magnetic metals Cr, Fe and Co too low in energy beside many of their compounds, so one that has been made can seem unstable, most of all where that element is among its competing phases."], "structure": {"cell": {"a": 7.38, "b": 6.408, "c": 8.682}, "sites": [["Fe", "4c", 0, 0.0386, 0.25], ["Al", "8e", 0.1767, 0, 0], ["Al", "8f", 0, 0.3524, 0.0984], ["Al", "8g", 0.1819, 0.7088, 0.25]], "relaxed_in": "r²SCAN", "starting_structure": "a calculated one from the Materials Project"}, "values": {"replaces": "Al", "site": ["Al", "8f", 0, 0.3524, 0.0984], "heat_of_solution_from_its_element_eV": -0.47, "chemical_potential_of_the_replaced_atom_for_that_heat_from_its_element_eV": 0.0, "heat_of_solution_at_saturation_eV": 0.16, "change_of_volume_Å3_per_solute_atom": -3.8}, "ground_state": {"method": "r²SCAN", "program": "dft", "energy_above_hull_meV_per_atom": 6, "magnetic_order": "none"}, "notes_on_the_results": {"notes": ["Its heat of solution on Al2 is −0.47 eV, counted from fcc Cu (space group Fm-3m), so dissolving it gives off heat. That is for the growth of the host that favours the solute most, with a chemical potential, counted from the element at 0 K, of 0.00 eV for Al, in equilibrium with elemental Al. The heat would be −0.29 eV on Al1, 0.28 eV on Al3 and 0.46 eV on Fe, in the growth that favours each. At saturation the heat on Al2 is 0.16 eV, with chemical potentials, counted from the elements at 0 K, of −0.63 eV for Cu and 0.00 eV for Al, in equilibrium with elemental Al and solid CuAl₂ from the Materials Project. The higher the heat at saturation, the less dissolves.", "With the Cu on Al2, relaxing moves the nearest atoms: 1 Fe by 0.04 Å outwards; 8 Al by 0.04 to 0.19 Å inwards. The Cu ends 0.23 Å off the site, and as nearest neighbours has 10 Al at 2.41 to 2.82 Å and 1 Fe at 2.57 Å. By the cell's stress and the host's bulk modulus, each atom of Cu would shrink the crystal by 3.8 Å³, or 26% of a mean atom's volume. The Cu has next to no moment.", "On Al1 the Cu would change the volume by −3.6 Å³, and has 9 Al at 2.55 to 2.77 Å and 2 Fe at 2.69 Å. On Al3 it would change the volume by −2.1 Å³, and has 9 Al at 2.60 to 2.94 Å and 2 Fe at 2.61 to 2.65 Å. On Fe it would change the volume by +5.1 Å³, and has 10 Al at 2.51 to 2.69 Å.", "No site between the atoms was calculated. Each cell was relaxed again after the Cu had been pushed 0.3 Å off its place, so that no symmetry could hold it. That gained no more than 0.02 eV. A lower form may still have been missed. Zero-point motion and the entropy of vibrations are left out."]}, "run_times": {"this_property": ["Choice of a supercell: 4 s on 16 vCPUs (AMD EPYC).", "r²SCAN single point (14 atoms, 768 k-points): 10 s on 16 vCPUs (AMD EPYC).", "r²SCAN single point, 10 runs: from 8 s (14 atoms, 768 k-points) to 3.5 min (56 atoms, 3×3×3 k-mesh, spin-polarised) on 16 vCPUs (AMD EPYC), summing to 11 min.", "r²SCAN relaxation in a fixed cell, 12 runs (56 atoms, 3×3×3 k-mesh): from 21 s (4 steps) to 41 s (5 steps) on 16 vCPUs (AMD EPYC), summing to 5.8 min.", "Together these used 4.6 vCPU-hours.", "Its runs, timed or not, include those on the perfect crystal, but not any shared ones behind its elements' energies and its competing phases."]}}